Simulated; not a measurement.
{"formula": "Ba3Fe2ScO9", "space_group": "P-3m1", "property": "orbital make-up of the electronic states", "method": {"name": "r²SCAN+U (U = 2.5 eV on Fe), with Löwdin's projections of the states", "program": "our DFT code", "known_error": "In our tests on eleven compounds of Cr to Ni, VASP's U, which acts on other orbitals than our DFT code's, gave the d states 1 to 9 points more of the valence edge, in one made the lowest empty state another band's, and moved the d states' centre up by up to 0.4 eV and the anion's p down by up to 0.6 in the five where those were compared, while another choice of orbitals often changes a share by 10 to 60% of itself."}, "notes": ["Our DFT code projects the states on free atoms' orbitals, made orthogonal by Löwdin's method, and our own script averages over energy, so counts and shares are approximate.", "A shell's centre is the mean energy of the middle 80% of its filled states, over all its element's atoms, and its marks are the means around their 10% and 90% points. Its count includes its share of the bonds, so a formally empty shell has one too.", "What a shell has below the lowest energy that is counted, as in the 2s bands of N, O and F, is left out, so its count can be short.", "Energies are from the Fermi level, and states are counted down to −12 eV, or −17 for Ba 5p. A shell may have gaps between its marks, so its centre is a mean and needn't be a level. Weight in a distant band can pull a mark far out, and the centre too.", "The U lowers the filled states of the shell that it acts on and raises the empty ones, so these figures depend on its size.", "Densities of states are of both spins, and are converged to about 5%, except beside narrow peaks and in dips. Those at the Fermi level are averaged over about 0.1 eV, so beside a steep edge they take in its tail.", "The rest of the states lies in shells that aren't named, such as most elements' outer s, or in no orbital, as between the atoms. Most metals' empty p shells aren't projected on, so their neighbours' counts and shares take in part of that weight.", "The empty d shell of Ba is projected on for the shares, and not for the counts.", "The d shells of Ba and Sc are wide enough to take in part of the neighbours' states, so their weight in the filled states and at the Fermi level can be too high.", "These states are calculated without spin–orbit coupling, which would split Ba 5p.", "The remaining notes are on the crystal's structure and ground state.", "r²SCAN+U can choose the wrong magnetic order, or give one to a crystal that really has none."], "caution": "The crystal's structure or ground state is in some doubt; see the notes after the results.", "values": {"filled_shells": {"Ba 5p": {"electrons_per_atom": 5.9, "centre_eV": -9.94, "lower_mark_eV": -10.3, "upper_mark_eV": -8.1}, "Fe 3d": {"electrons_per_atom": 5.6, "centre_eV": -5.59, "lower_mark_eV": -6.5, "upper_mark_eV": -2.0}, "Sc 3d": {"electrons_per_atom": 1.3, "centre_eV": -2.59, "lower_mark_eV": -5.8, "upper_mark_eV": -1.0}, "O 2p": {"electrons_per_atom": 5.1, "centre_eV": -1.94, "lower_mark_eV": -4.6, "upper_mark_eV": -0.5}}, "states_at_the_fermi_level_per_eV_per_atom": 0.25, "mean_states_per_eV_per_atom_in_ranges_from_the_fermi_level": {"−1.5 to 0 eV": 1.05, "−0.3 to 0 eV": 0.64, "0 to 0.3 eV": 0.18, "0 to 1.5 eV": 0.11}, "shares_at_the_fermi_level_percent": {"O 2p": 87, "Fe 3d": 7, "Sc 3d": 1, "Ba 5d": 1, "the rest": 3}, "states_at_the_fermi_level_per_eV_per_atom_of_its_element": {"Ba 5d": 0.011, "Fe 3d": 0.14, "Sc 3d": 0.051, "O 2p": 0.37}}, "structure": {"cell": {"a": 5.668, "c": 6.929}, "sites": [["Ba", "1a", 0, 0, 0], ["Ba", "2d", "1/3", "2/3", 0.3281], ["Fe", "2d", "1/3", "2/3", 0.8315], ["Sc", "1b", 0, 0, 0.5], ["O", "3e", 0.5, 0, 0], ["O", "6i", 0.1738, 0.8262, 0.6769]], "relaxed_in": "r²SCAN+U (U = 2.5 eV on Fe)", "starting_structure": "a calculated one from the Alexandria database"}, "ground_state": {"method": "r²SCAN+U", "program": "our DFT code", "energy_above_hull_meV_per_atom": 37, "magnetic_order": "ferromagnetic"}, "notes_on_the_results": {"notes": ["Within 1.5 eV of the Fermi level the density of states, per eV and atom and averaged over about 0.1 eV, is highest (1.36) at −1.10 eV. It stays above half of that from −1.83 to −0.18 eV, which reaches beyond those 1.5 eV. Within 1.5 eV of the Fermi level it is lowest (0.037) at +0.50 eV.", "The remaining notes are on the crystal's structure and ground state.", "The electrons with a U may settle in several states, and this is the lowest that a search found in this cell.", "The crystal comes out as a metal with its U, which suits insulators: a U favours moments, and an order of charges or orbitals that would open a gap can be missed."]}, "run_times": {"this_property": ["Our DFT code, r²SCAN+U single point with density of states, 2 runs (15 atoms, 245 k-points, 1,960-point k-mesh for the density of states, spin-polarised): 46 to 54 s each on 16 vCPUs (AMD EPYC).", "Of these, the runs added for the analysis of the shells (methods run: r²SCAN+U) used 14 vCPU-minutes.", "Of these, the runs added for the analysis of the Fermi level (methods run: r²SCAN+U) used 12 vCPU-minutes.", "A calculation may also rest on runs that weren't added for it."]}}